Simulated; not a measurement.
{"formula": "Mn3GeN", "space_group": "I4/mcm", "property": "plasma frequency and Fermi velocity", "method": {"name": "r²SCAN", "program": "The DFT code and BoltzTraP2 26.3.1", "known_error": "In our tests on 28 metals, its plasma frequencies missed the measured ones by 13% in the median and were mostly too high, most of all in the magnets Fe and FeSn, at 1.7 and 2.6 times the measured."}, "notes": ["BoltzTraP2 interpolated the bands from 990 irreducible k-points. The sums over the Fermi surface are at 300 K, without spin–orbit coupling. The plasma frequency is Drude's, unscreened. All electrons are taken to have one mean free path λ, which isn't calculated. Correlations that make electrons heavier are left out.", "These are the figures of the magnetic order that is given, and can change much with that order.", "The remaining notes are on the crystal's structure and ground state.", "r²SCAN can give a metal moments that are too large, or that the real one lacks, and can choose the wrong order.", "r²SCAN's large moments on Mn made several metals' volumes over 5% too large in our tests."], "structure": {"cell": {"a": 5.534, "c": 8.19}, "sites": [["Mn", "4a", 0, 0, 0.25], ["Mn", "8h", 0.201, 0.701, 0], ["Ge", "4b", 0, 0.5, 0.25], ["N", "4c", 0, 0, 0]], "relaxed_in": "r²SCAN", "starting_structure": "a calculated one from the Materials Project"}, "values": {"plasma_frequency_eV": 3.29, "rms_fermi_velocity_1e5_m_per_s": 3.72, "resistivity_times_mean_free_path_1e-16_ohm_m2": 18.1, "lowest_plasma_frequency_eV": 2.98, "highest_plasma_frequency_eV": 3.84, "resistivity_times_mean_free_path_along_best_axis_1e-16_ohm_m2": 13.7, "resistivity_times_mean_free_path_along_worst_axis_1e-16_ohm_m2": 21.6, "spin_polarisation_of_current_percent": -1}, "ground_state": {"method": "r²SCAN", "program": "dft", "energy_above_hull_meV_per_atom": 9, "magnetic_order": "ferrimagnetic"}, "notes_on_the_results": {"notes": ["The plasma frequency is 2.98 eV in the ab plane and 3.84 along c, with a root mean square of 3.29.", "The resistivity times λ is 21.6 × 10⁻¹⁶ Ω m² in the ab plane and 13.7 along c, with a harmonic mean of 18.1.", "The mean plasma frequency is 2.32 eV for the majority spin and 2.34 eV for the minority spin, which add in squares. In these sums the two spins have 0.15 and 0.23 states per eV and atom, with root-mean-square velocities of 4.14 and 3.41 × 10⁵ m/s. With one relaxation time, the current's spin polarisation is 1%, in favour of the minority spin.", "The remaining notes are on the crystal's structure and ground state.", "The crystal lies 9 meV per atom above another structure of this formula, one built by analogy with a form of V₃GeN, in space group Cmcm."]}, "run_times": {"this_property": ["r²SCAN single point with band energies, 8 runs (10 atoms, 9×9×9 k-mesh, spin-polarised): from 12 s (bands at 66 k-points) to 45 s (bands at 405 k-points) on 16 vCPUs, summing to 3.2 min.", "BoltzTraP2, band interpolation and Boltzmann transport, 4 runs (10 atoms, 11 bands): from 6 s (66 irreducible k-points) to 11 s (990 irreducible k-points) on 4 vCPUs (AMD EPYC), summing to 32 s.", "Together these used 54 vCPU-minutes."]}}